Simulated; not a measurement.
{"material": "amorphous Al₆₃Zr₃₇ oxide", "nominal_atomic_percent": {"Al": 23.46, "O": 62.76, "Zr": 13.78}, "how_its_cells_were_made": "The learned potential PET-MAD-S 1.6 cooled 6 melts of about 102 atoms (starting temperature 3500 to 3900 K) at 77 to 85 K/ps, with its pressure corrected to DFT's, to 45% of their starting temperature, and then to 300 K in a few ps. VASP, in r²SCAN+rVV10 without spin, then relaxed each glass's atoms and volume at 0 K. Springs kept the hot anions from pairing. So fast a quench leaves more disorder than a real glass has, and the composition may really crystallise or unmix.", "cell": "Number 4 of 6. One cell's values scatter about the glass's.", "atoms_in_the_cell": {"Al": 24, "O": 64, "Zr": 14}, "structure": {"method": "A learned potential's quench, last relaxed in r²SCAN+rVV10 by our DFT code.", "cubic_cell_side_angstrom": 10.522, "positions_angstrom": {"Al": [[7.16, 9.57, 10.43], [8.07, 4.19, 3.39], [5.58, 7.97, 4.61], [8.9, 1.48, 9.51], [10.14, 0.14, 5.99], [8.31, 4.77, 0.33], [2.62, 1.32, 7.14], [5.21, 9.67, 6.92], [9.14, 1.37, 3.8], [3.44, 5.6, 0.41], [5.92, 5.32, 1.46], [9.66, 8.04, 6.77], [5.55, 7.77, 9.48], [3.41, 9.66, 4.89], [8.05, 7.66, 2.2], [2.65, 4.32, 8.22], [2.01, 8.36, 1.33], [7.89, 6.94, 8.38], [0.63, 10.29, 8.49], [5.97, 1.29, 9.06], [7.22, 5.88, 5.72], [7.91, 9.5, 4.6], [10.16, 5.42, 5.3], [3.14, 9.63, 9.38]], "O": [[1.14, 9.7, 2.58], [9.96, 1.57, 2.16], [0.37, 6.94, 6.01], [8.05, 5.21, 9.01], [9.2, 3.03, 10.28], [9.04, 4.26, 1.96], [0.55, 5.72, 3.86], [3.76, 1.99, 1.82], [8.14, 7.09, 6.59], [9.83, 9.65, 7.48], [2.91, 5.84, 5.23], [1.93, 8.78, 5.31], [2.17, 7.26, 2.7], [3.75, 0.17, 6.39], [10.14, 0.31, 9.9], [3.01, 9.67, 0.64], [8.19, 2.75, 4.34], [0.94, 0.83, 7.02], [8.83, 2.27, 7.91], [10.17, 4.28, 6.56], [7.47, 6.24, 1.35], [3.68, 3.72, 4.06], [5.53, 2.48, 5.27], [4.07, 5.29, 7.53], [6.04, 0.84, 2.62], [1.98, 4.69, 1.1], [2.59, 7.11, 0.06], [9.68, 7.28, 8.45], [1.43, 1.77, 0.89], [7.39, 0.73, 9.99], [1.74, 8.81, 8.54], [5.61, 9.01, 0.55], [3.28, 0.53, 3.77], [6.1, 2.83, 8.3], [4.26, 8.26, 6.01], [6.37, 4.18, 2.89], [1.29, 3.38, 9.1], [5.66, 6.21, 4.99], [4.56, 8.96, 8.56], [8.5, 5.44, 4.57], [6.67, 4.41, 6.53], [6.55, 4.15, 0.25], [7.14, 8.07, 3.63], [8.56, 10.35, 3.17], [4.23, 5.4, 2.0], [6.12, 6.63, 8.13], [1.7, 5.88, 8.15], [4.46, 8.89, 3.52], [1.2, 3.34, 3.08], [3.09, 3.02, 7.04], [4.67, 1.0, 10.13], [8.27, 8.96, 1.01], [9.71, 7.88, 2.64], [0.45, 8.47, 0.44], [3.74, 4.13, 9.76], [5.1, 6.27, 10.38], [6.4, 9.29, 5.59], [7.24, 8.41, 9.17], [10.16, 5.31, 10.36], [6.22, 0.52, 7.5], [8.41, 0.64, 5.58], [2.49, 0.73, 8.91], [0.24, 1.02, 4.53], [9.59, 8.96, 5.16]], "Zr": [[2.55, 7.17, 6.6], [1.61, 1.36, 3.0], [4.57, 4.43, 5.77], [9.91, 10.0, 1.53], [4.62, 10.22, 1.94], [5.19, 2.53, 3.25], [0.69, 6.96, 9.68], [7.2, 2.18, 6.43], [9.96, 4.02, 8.46], [0.27, 3.5, 1.17], [2.41, 5.09, 3.18], [5.84, 4.77, 8.86], [3.07, 2.22, 10.41], [0.63, 7.84, 3.95]]}}, "density": {"method": "The volume that VASP's r²SCAN+rVV10 gave after the learned potential's quench.", "known_error": "It was 4% from the measured density (root mean square) in 45 oxide glasses and dense films.", "g_per_cm3": 4.2}, "thermal_conductivity": {"method": "Calculated by the harmonic theory of Allen and Feldman, in r²SCAN+rVV10 without spin, by our plane-wave PAW DFT code. That relaxed the cell's atoms again at its volume, to 0.003 eV/Å, and found its force constants by perturbation theory, at 500 eV and Γ. They were interpolated to 4×4×4 wavevectors, with the long-ranged forces of the Born charges. A mode's diffusivity sums its couplings to the others by the heat flux, and we gave that sum's delta function a Gaussian's standard deviation of 1.4 meV, which is four spacings of the lower half of the modes. The modes have Bose–Einstein statistics, and the structure is frozen at every temperature. Anharmonicity, the long free paths of sound waves, any electrons' heat and a film's interfaces are left out.", "known_error": "It usually reads low, and it failed its check on films. For about 55 bulk oxide glasses at room temperature, it gave a median 0.8 of the measured value, and 0.65 to 1.1 for eight in ten. About a quarter of those were measured as diffusivities, which we multiplied by our own heat capacities. For 19 oxide and nitride films the median was 0.8 too, but that range was 0.5 to 1.6, and it predicted the changes between one laboratory's films no better than assuming none. In–Zn and In–Ga–Zn oxides read 0.45 to 0.75, and no oxide of Hf or Zr could be checked. Other temperatures are nearly unchecked, and the cold values can be much lower still, as Si₃N₄'s was at 100 K.", "at_300_k_w_per_m_k": 1.14, "along_x_y_and_z_at_300_k_w_per_m_k": [1.21, 1.04, 1.15], "by_temperature_w_per_m_k": {"100 K": 0.466, "150 K": 0.708, "200 K": 0.895, "250 K": 1.03, "300 K": 1.14, "400 K": 1.27, "500 K": 1.34, "600 K": 1.39}}, "dielectric_response": {"method": "Perturbation theory in r²SCAN+rVV10 by our DFT code, on a shifted 2×2×2 mesh, with the ions' part from the harmonic modes at Γ. One soft mode can dominate that part in a cell.", "known_error": "These weren't themselves checked against measurements. In 356 oxide cells both constants were a median 2% above those of a method in VASP, whose static constant erred by about 25% against measured oxides. That one was 1.6 to 1.8 times too high for five of nine films with much La or Zr, and only 0.4 to 0.6 of the four highest measured constants, those of Nb₂O₅, SrTa₂O₆, LaLuO₃ and a bismuth borate.", "electronic_dielectric_constant": 3.6, "static_dielectric_constant": 13.7, "mean_born_charges_e": {"Al": 2.89, "O": -2.13, "Zr": 4.78}}, "run_times": ["r²SCAN+rVV10 relaxation, perturbation theory with a field and Allen–Feldman sums in our DFT code (102 atoms): 460 s on 16 vCPUs (AMD EPYC)."]}